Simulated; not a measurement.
{"formula": "BiI3", "space_group": "P-31m", "property": "point defect", "of": {"defect": "I vacancy"}, "method": {"name": "r²SCAN+rVV10 supercell at one k-point, searched from several starting structures in PBEsol, corrected for its size, and set against HSE06's band edges", "program": "VASP 6.6.1, with our DFT code for the band edges and the permittivity, and pydefect 0.10.1 for the correction", "known_error": "Seven anion vacancies' levels were 0.6 eV from measured ones on average; formation energies were 0.5 eV off for Schottky and Frenkel pairs, nearly all in halides, and a like calculation of neutral oxygen vacancies was 0.8 eV off."}, "notes": ["Charges from +1 to −1 were calculated, in a supercell of 48 atoms whose images lie 13.0 Å apart. There, at one mean-value k-point, away from Γ, VASP relaxed seven defect structures with PBEsol, and then, with r²SCAN+rVV10, the best at each charge that the defect held. A relaxation stops, often at its first step in the second functional, once it is predicted to gain under 4 meV more in the first or 8 meV in the second, and that gain is counted. One that runs out of steps may have up to 50 meV left. The size correction (after Kumagai and Oba) uses a static permittivity of 6.0 to 17.3 by axis.", "In such a compound of Bi, HSE06's gap may be too wide as well as too narrow, and the levels' depths err with it. The edges' error also passes into the formation energies of charged states, and of those with a shallow or localised carrier.", "The remaining notes are on the crystal's structure and ground state.", "Without spin–orbit coupling, the gap in r²SCAN+rVV10 of a compound of Pb, Bi or Po can be far wider than the real one, as it is in PbTe and Bi₂Te₃.", "With spin–orbit coupling a gap in r²SCAN+rVV10 is usually too narrow, so it needn't be nearer the real one than the gap without."], "caution": "Some of these results are doubtful; see the notes after them.", "structure": {"cell": {"a": 7.532, "c": 7.001}, "sites": [["Bi", "2c", "1/3", "2/3", 0], ["I", "6k", 0.3336, 0, 0.2572]], "relaxed_in": "r²SCAN+rVV10", "starting_structure": "a calculated one from the Materials Project"}, "values": {"host_band_gap_eV": 2.88, "stable_charges": [1, -1], "further_charges_may_be_stable": true, "transition_levels": [{"charges": "+1/-1", "above_valence_band_eV": 1.63, "below_conduction_band_eV": 1.25}], "formation_energy_with_fermi_level_at_valence_band_top_eV": {"+1": -0.44, "0": 1.21, "-1": 2.82}, "formation_energy_with_fermi_level_in_mid_gap_eV": 1.0, "growth_for_these_energies": {"chemical_potentials_from_elements_at_0_K_eV": {"I": -0.68}, "in_equilibrium_with": ["elemental Bi"]}, "capture_of_a_carrier": {"charge_before": -1, "captures": "hole", "zero_phonon_line_eV": 1.61, "relaxation_energy_eV": 0.56, "mean_phonon_energy_meV": 9, "huang_rhys_factor": 62.0, "classical_barrier_to_nonradiative_capture_eV": 0.49, "emission_peak_if_radiative_eV": 1.05, "emission_width_at_300_K_eV": 0.4}}, "ground_state": {"method": "r²SCAN+rVV10", "program": "our DFT code", "energy_above_hull_meV_per_atom": 0, "magnetic_order": "none"}, "notes_on_the_results": {"notes": ["Aligned by the mean electrostatic potential, HSE06's valence-band top lies 0.23 eV below r²SCAN+rVV10's, and its conduction-band bottom 0.10 eV above r²SCAN+rVV10's, whose gap is 2.55 eV with the supercell's settings. These values leave out spin–orbit coupling, which narrows the ground state's gap by 1.29 eV. Unless it is said below, a deep level stays put while those edges move, so its depth changes by that edge's shift.", "The level (+1/−1) takes more than one electron at once, but there the charge 0 lies 0.02 eV higher, so near that a negative U isn't shown.", "At a charge of +1, its 2 nearest Bi (at first 3.09 Å away) move about 0.25 Å outwards. At a charge of −1, its 2 nearest Bi (at first 3.09 Å away) move about 0.3 Å inwards.", "By these energies the crystal can't form from I₂ at 1000 K and 1 bar (−1.06 eV for I), so the growth that needs the least of that gas is taken, whether or not it is the best.", "At a charge of −1 the defect can capture a hole from the valence-band top, which frees 1.61 eV. The atoms then move, by 8.0 amu^½ Å in mass-weighted distance, and give 0.56 eV to phonons, so the emission peaks at 1.05 eV. Of that relaxation, 0.15 eV is the correction for the cell's size, mostly for the ions' polarisation beyond it. The motion and its forces are only those within the cell. By the forces that set off that motion, the phonons' mean energy is 9 meV, and so the Huang–Rhys factor is 62. That makes the band 0.17 eV wide at half its height in the cold, and 0.40 eV at 300 K. The two states' parabolas cross 0.49 eV up, which is the classical barrier to capture without light. Any error in HSE06's gap passes into these energies. This capture is at the level (0/−1), 1.61 eV above the valence-band top and 1.27 eV below the conduction-band bottom. That isn't among the levels above, since the state at a charge of 0 misses being stable by 0.02 eV where it comes nearest. In that state, with one unpaired electron and 90% of the atoms' spin on two Bi and two I, its 2 nearest Bi (at first 3.09 Å away) move about 0.15 Å inwards. Stiff modes rule the phonons' mean energy, so the Huang–Rhys factor is a lower bound. The hole is taken from its band's edge, though by this method it first traps itself in this crystal, by 0.34 eV, which would lower the zero-phonon line by as much. In our tests in GaN, this method's emission peaks were 0.15 to 0.9 eV too low.", "With the Fermi level less than 0.44 eV above the valence-band top, or less than 0.06 eV below the conduction-band bottom, its energy is below zero, so it would form until it had pushed the Fermi level back."]}, "run_times": {"this_property": ["Our DFT code, r²SCAN single point, 2 runs (8 atoms): 8 s (36 k-points) and 12 s (150 k-points) on 4 vCPUs (AMD EPYC).", "Our DFT code, r²SCAN single point with band energies, 3 runs (8 atoms, 36 k-points): from 8 s (bands at 3 k-points) to 15 s (bands at 38 k-points) on 4 vCPUs (AMD EPYC), summing to 34 s.", "Our DFT code, HSE06 single point (8 atoms, 36 k-points): 43 s on 16 vCPUs (AMD EPYC).", "Our DFT code, r²SCAN single point with band energies (8 atoms, 4×4×4 k-mesh, bands at 4 k-points): 11 s on 4 vCPUs (AMD EPYC).", "Our DFT code, r²SCAN DFPT Γ-point phonons, permittivity and Born charges with their ground state (8 atoms, 4×4×4 k-mesh, further k-points of its own for the field's response): 37 s on 16 vCPUs (AMD EPYC).", "pydefect, finite-size charge corrections, 7 runs: 2 to 4 s each on 4 vCPUs (Intel Xeon), summing to 16 s.", "Its runs, timed or not, include those on the perfect crystal, and any on an element, but not those behind its hull of competing phases."]}}